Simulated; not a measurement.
{"formula": "C8H36N4O16P4", "space_group": "P-1", "property": "orbital make-up of the electronic states", "method": {"name": "r²SCAN+rVV10, with Löwdin's projections of the states", "program": "our DFT code", "known_error": "In our tests on 61 crystals, our DFT code and VASP agreed within 0.05 eV on a centre and 1 point on a share nine times in ten, but another choice of orbitals often changes a share by 10 to 60% of itself, and typically moves a centre by 0.1 eV, or by 0.3 for an early metal's d and 0.7 for a metal's p."}, "notes": ["Our DFT code projects the states on free atoms' orbitals, made orthogonal by Löwdin's method, and our own script averages over energy, so counts and shares are approximate.", "A shell's centre is the mean energy of the middle 80% of its filled states, over all its element's atoms, and its marks are the means around their 10% and 90% points. Its count includes its share of the bonds, so a formally empty shell has one too.", "What a shell has below the lowest energy that is counted, as in the 2s bands of N, O and F, is left out, so its count can be short.", "Energies are from the valence-band top, and states are counted down to −12 eV. A shell may have gaps between its marks, so its centre is a mean and needn't be a level. Weight in a distant band can pull a mark far out, and the centre too.", "The shares of the highest filled and the lowest empty state are means over any states that are degenerate with them. Those within 0.3 eV can differ, since a flatter band nearby can outweigh that state.", "The remaining notes are on the crystal's structure and ground state.", "In a crystal of molecules, the gap in r²SCAN+rVV10 was typically 35 to 45% narrower than by G₀W₀ in our tests."], "caution": "Some of these results are doubtful; see the notes after them.", "values": {"filled_shells": {"C 2p": {"electrons_per_atom": 3.0, "centre_eV": -4.37, "lower_mark_eV": -8.2, "upper_mark_eV": -1.5}, "H 1s": {"electrons_per_atom": 0.5, "centre_eV": -5.52, "lower_mark_eV": -9.1, "upper_mark_eV": -2.6}, "P 3p": {"electrons_per_atom": 1.3, "centre_eV": -4.89, "lower_mark_eV": -8.5, "upper_mark_eV": -2.2}, "O 2p": {"electrons_per_atom": 5.0, "centre_eV": -2.55, "lower_mark_eV": -6.8, "upper_mark_eV": -0.5}, "N 2p": {"electrons_per_atom": 3.8, "centre_eV": -6.43, "lower_mark_eV": -9.2, "upper_mark_eV": -2.4}}, "shares_within_0.3_eV_of_the_valence_band_top_percent": {"O 2p": 77, "C 2p": 14, "H 1s": 3, "N 2p": 2, "P 3p": 1, "the rest": 3}, "shares_within_0.3_eV_of_the_conduction_band_bottom_percent": {"H 1s": 45, "C 2p": 5, "O 2p": 3, "P 3p": 2, "N 2p": 1, "the rest": 44}, "shares_of_the_highest_filled_state_percent": {"O 2p": 59, "C 2p": 28, "H 1s": 5, "N 2p": 2, "P 3p": 1, "the rest": 5}, "shares_of_the_lowest_empty_state_percent": {"H 1s": 47, "C 2p": 5, "P 3p": 2, "O 2p": 2, "N 2p": 1, "the rest": 43}}, "structure": {"cell": {"a": 5.657, "b": 9.749, "c": 11.252, "alpha": 113.44, "beta": 95.22, "gamma": 92.23}, "sites": [["C", "2i", 0.064, 0.0727, 0.4164], ["C", "2i", 0.1034, 0.0684, 0.6349], ["C", "2i", 0.251, 0.7609, 0.0263], ["C", "2i", 0.2533, 0.6909, 0.8783], ["H", "2i", -0.0143, 0.6242, 0.7137], ["H", "2i", 0.0156, 0.1439, 0.3656], ["H", "2i", 0.0869, 0.2367, 0.1527], ["H", "2i", 0.0845, 0.1364, 0.7366], ["H", "2i", 0.1032, 0.4076, 0.1623], ["H", "2i", 0.129, 0.8082, 0.4332], ["H", "2i", 0.16, 0.2575, 0.5957], ["H", "2i", 0.1443, 0.6884, 0.0576], ["H", "2i", 0.1785, 0.8704, 0.0575], ["H", "2i", 0.2417, 0.4666, 0.5239], ["H", "2i", 0.2489, 0.0473, 0.4057], ["H", "2i", 0.2889, 0.0428, 0.6272], ["H", "2i", 0.2777, 0.4385, 0.9784], ["H", "2i", 0.2903, 0.03, 0.9524], ["H", "2i", 0.3665, 0.3857, 0.4001], ["H", "2i", 0.4072, 0.7719, 0.5419], ["H", "2i", 0.4319, 0.7768, 0.075], ["H", "2i", 0.4661, 0.6927, 0.3995], ["P", "2i", 0.3735, 0.5055, 0.8242], ["P", "2i", 0.4166, 0.8191, 0.8233], ["O", "2i", 0.2246, 0.4368, 0.4301], ["O", "2i", 0.2177, 0.4167, 0.8842], ["O", "2i", 0.2571, 0.9564, 0.8576], ["O", "2i", 0.3182, 0.4291, 0.6783], ["O", "2i", 0.3413, 0.1348, 0.0975], ["O", "2i", 0.3684, 0.4744, 0.1206], ["O", "2i", 0.4066, 0.7852, 0.4592], ["O", "2i", 0.4091, 0.7435, 0.6781], ["N", "2i", 0.0022, 0.666, 0.8147], ["N", "2i", 0.0475, 0.159, 0.5579]], "relaxed_in": "r²SCAN+rVV10", "starting_structure": "a measured one from the Crystallography Open Database"}, "ground_state": {"method": "r²SCAN+rVV10", "program": "our DFT code", "energy_above_hull_meV_per_atom": 101, "magnetic_order": "none"}, "notes_on_the_results": {"notes": ["The rest of the states lies in shells that aren't named, such as most elements' outer s, or in no orbital, as between the atoms. At the conduction-band bottom it is so large that the named shells are a poor description."]}, "run_times": {"this_property": ["Our DFT code, r²SCAN+rVV10 single point with density of states (68 atoms, 45 k-points, 420-point k-mesh for the density of states): 3.1 min on 16 vCPUs (Intel Xeon)."]}}